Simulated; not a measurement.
{"formula": "CrUSe4", "space_group": "P2/m", "property": "altermagnetism and spin splitting", "method": {"name": "r²SCAN+rVV10", "program": "dft", "known_error": "Its classing of a given order agreed with a second analysis for all 137 antiferromagnets in our tests, so it is as sure as the calculated order and structure."}, "notes": ["The values leave out spin–orbit coupling.", "The remaining notes are on the crystal's structure and ground state.", "A partly filled 5f shell has several states in r²SCAN, and a calculation can end in one that is up to 0.1 eV per atom above the lowest, with another gap and another ranking of the magnetic orders.", "The moments on uranium are the spins alone, without the orbital moment, which opposes the spin and is usually as large or larger. The real moments on uranium, and their order, may be quite different, or they may vanish.", "r²SCAN puts the filled 5f levels of uranium too high and the empty ones too low, so the real gap may be much wider than r²SCAN's.", "With spin–orbit coupling a gap in r²SCAN+rVV10 is usually too narrow, so it needn't be nearer the real one than the gap without.", "r²SCAN+rVV10 can choose the wrong magnetic order, or give one to a crystal that really has none."], "caution": "The crystal's structure or ground state is in some doubt; see the notes after the results.", "values": {"is_altermagnet": false, "largest_spin_moment_within_a_sphere_μB": 2.89}, "structure": {"cell": {"a": 6.404, "b": 3.907, "c": 6.531, "beta": 107.46}, "sites": [["Cr", "1a", 0, 0, 0], ["U", "1e", 0.5, 0.5, 0], ["Se", "2m", 0.2379, 0, 0.7494], ["Se", "2n", 0.2138, 0.5, 0.2328]], "relaxed_in": "r²SCAN+rVV10", "starting_structure": "a calculated one from the Alexandria database"}, "ground_state": {"method": "r²SCAN+rVV10", "program": "dft", "energy_above_hull_meV_per_atom": 56, "magnetic_order": "antiferromagnetic"}, "notes_on_the_results": {"notes": ["In the calculated order, spins are parallel out to 6.40 Å, and opposed in all of the Cr–Cr pairs at 6.53 Å and in all of the U–U pairs at 6.53 Å. The real crystal's pattern can be another.", "It isn't an altermagnet, since a translation takes one spin's atoms to the other's, which makes the two spins' bands the same at every k-point. None of the orders that were searched is one.", "The remaining notes are on the crystal's structure and ground state.", "Another structure of this formula, one from Alexandria in space group P2/m too but with its atoms arranged differently, lies 5 meV per atom below the crystal."]}}